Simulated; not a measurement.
{"formula": "Na2In2GeSe6", "space_group": "Cc", "property": "a U for most anions' p and metals' d shells, and the gap", "method": {"name": "ACBN0, starting from the crystal as relaxed in r²SCAN+rVV10", "program": "Octopus 16.4; Quantum ESPRESSO 7.5", "run_in": "PBEsol+U by ACBN0", "as_run": ["Octopus calculated a U, less its J, for each shell below, from its own orbitals and occupations by ACBN0, self-consistently in PBEsol, without spin or spin–orbit coupling and with no atom moved."], "by_quantity": ["band gap: PBEsol with ACBN0's U's"], "in_general": "ACBN0 gives most anions' p shells and most metals' filled or filling d shells a U, from their Hartree–Fock energy, self-consistently in PBEsol without spin–orbit coupling. Its orbitals aren't orthogonalised, which can change gaps by 1 eV. A magnet starts from its ground state's order, and its orbitals' states aren't searched. On 67 crystals, four magnetic, our tests missed measured gaps by 0.5 eV on average, and by up to 2.4. Octopus calculates the U's and the bands, and Quantum ESPRESSO checks the gap with the same U's. Our own scripts read the gaps from them."}, "notes": ["Octopus calculated a U, less its J, for each shell below, from its own orbitals and occupations by ACBN0, self-consistently in PBEsol, without spin or spin–orbit coupling and with no atom moved.", "The band edges were sought on the k-mesh, and at the ground state's own edges and nearest valleys."], "structure": {"cell": {"a": 12.725, "b": 8.096, "c": 12.822, "beta": 108.9}, "sites": [["Na", "4a", 0, 0.0763, 0], ["Na", "4a", 0.2184, 0.3052, 0.67], ["In", "4a", 0.0364, 0.4209, 0.3135], ["In", "4a", 0.3513, 0.0644, 0.0087], ["Ge", "4a", 0.2903, 0.226, 0.2551], ["Se", "4a", 0.0185, 0.2758, 0.4854], ["Se", "4a", 0.2103, 0.0038, 0.8112], ["Se", "4a", 0.213, 0.2578, 0.0636], ["Se", "4a", 0.25, 0.4603, 0.3461], ["Se", "4a", 0.4143, 0.2005, 0.6268], ["Se", "4a", 0.4847, 0.235, 0.2999]], "relaxed_in": "r²SCAN+rVV10", "starting_structure": "a measured one from the Crystallography Open Database"}, "values": {"band_gap_by_ACBN0_in_eV": 2.12, "mean_U_of_the_most_electronegative_anion's_p_shell_by_ACBN0_in_eV": 4.7}, "notes_on_the_results": {"notes": ["Hubbard U: Ge 3d 20.73, In1 4d 15.70, In2 4d 15.74, Se1 4p 4.83, Se2 4p 4.58, Se3 4p 4.52, Se4 4p 4.61, Se5 4p 4.84 and Se6 4p 4.53 eV. No other shell gets one. A state counts towards a U by its share on that shell, so the U is smaller, often by half, where the shell's band mixes with another.", "Band gap: those U's give 2.12 eV (Quantum ESPRESSO, which checks it, gives 2.14 eV). It is direct. In plain PBEsol, on the same structure, the gap is 1.40 eV."]}, "run_times": {"this_calculation": ["Octopus, PBEsol ACBN0 self-consistent DFT+U ground state with a second run without U (22 atoms, 2×2×2 k-mesh, 44×44×76 real-space grid): 3.5 h on 32 vCPUs (Intel Xeon)."]}}